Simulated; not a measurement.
{"formula": "ErPdGa", "space_group": "Pnma", "property": "plasma frequency and Fermi velocity", "method": {"name": "r²SCAN", "program": "Our DFT code and BoltzTraP2 26.3.1", "known_error": "In our tests on 28 metals, its plasma frequencies missed the measured ones by 13% in the median and were mostly too high, most of all in the magnets Fe and FeSn, at 1.7 and 2.6 times the measured."}, "notes": ["BoltzTraP2 interpolated the bands from 2700 irreducible k-points. The sums over the Fermi surface are at 300 K, without spin–orbit coupling. The plasma frequency is Drude's, unscreened. All electrons are taken to have one mean free path λ, which isn't calculated. Correlations that make electrons heavier are left out.", "The remaining notes are on the crystal's structure and ground state.", "Er is calculated as trivalent, with its 4f electrons held in the core, so their moment and levels are left out. Its PAW file is pslibrary's, regenerated with an added f projector that was set by agreement with VASP."], "caution": "The crystal's structure or ground state is in some doubt; see the notes after the results.", "structure": {"cell": {"a": 6.841, "b": 4.418, "c": 7.55}, "sites": [["Er", "4c", 0.0155, 0.25, 0.2007], ["Pd", "4c", 0.2816, 0.25, 0.9054], ["Ga", "4c", 0.1795, 0.25, 0.577]], "relaxed_in": "r²SCAN", "starting_structure": "a calculated one from the Materials Project"}, "values": {"plasma_frequency_eV": 4.1, "rms_fermi_velocity_1e5_m_per_s": 4.93, "resistivity_times_mean_free_path_1e-16_ohm_m2": 15.0, "lowest_plasma_frequency_eV": 3.28, "highest_plasma_frequency_eV": 4.51, "resistivity_times_mean_free_path_along_best_axis_1e-16_ohm_m2": 12.2, "resistivity_times_mean_free_path_along_worst_axis_1e-16_ohm_m2": 24.0}, "ground_state": {"method": "r²SCAN", "program": "our DFT code", "energy_above_hull_meV_per_atom": 0, "magnetic_order_without_4f_moments": "none"}, "notes_on_the_results": {"notes": ["The plasma frequency is 4.51 eV along a, 4.41 along b and 3.28 along c, with a root mean square of 4.10. On their own k-mesh, these sums have 0.50 states per eV and atom at the Fermi level.", "The resistivity times λ is 12.2 × 10⁻¹⁶ Ω m² along a, 13.1 along b and 24.0 along c, with a harmonic mean of 15.0.", "The remaining notes are on the crystal's structure and ground state.", "Learned potentials relaxed some other structures of this formula and put them higher, and DFT didn't calculate them, so one may still be lower."]}, "run_times": {"this_property": ["Our DFT code, r²SCAN single point with band energies, 11 runs (12 atoms, 192 k-points): from 12 s (bands at 69 k-points) to 46 s (bands at 900 k-points) on 16 vCPUs (AMD EPYC), summing to 4.7 min.", "BoltzTraP2, band interpolation and Boltzmann transport, 5 runs (12 atoms): from 5 s (8 bands, 69 irreducible k-points) to 67 s (9 bands, 2,700 irreducible k-points) on 4 vCPUs (AMD EPYC), summing to 97 s.", "Together these used 82 vCPU-minutes."]}}